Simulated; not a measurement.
{"formula": "HgSnF6", "space_group": "R-3", "property": "relaxed structure and formation energy", "method": {"name": "r²SCAN", "program": "our DFT code", "known_error": "On oxides and halides in our tests, it missed measured formation enthalpies by 0.07 eV per atom and volumes by 1% on average. Its competing phases and elements may have used any of our builds. Put on one zero, their energies agreed within 0.13 meV per atom in nine of ten, but about one magnetic run in fifty ended in another state."}, "notes": ["A learned potential took the relaxation's first steps, and DFT finished it. No distortion of lower symmetry was looked for, except any that an order of spins or orbitals brings, so the crystal may be unstable against one.", "The values with spin–orbit coupling rest on a further run, with no atom moved. All the others leave it out. In our tests on six compounds, our DFT code and VASP differed by 0.01 eV per atom on average in the coupling's effect on the formation energy.", "The hull is built from a list of measured and predicted phases of these elements, in the same method. Most of those were relaxed by a learned potential and then loosely by DFT, which in a few left the potential's cell as it was.", "Our list of phases has no other structure of this formula, so none was compared.", "The relaxed crystal is itself among the listed phases, one from the Materials Project.", "The gap of a halide in r²SCAN is typically 25 to 35% too narrow, by our tests.", "With spin–orbit coupling a gap in r²SCAN is usually too narrow, so it needn't be nearer the real one than the gap without."], "values": {"formation_energy_eV_per_atom": -2.299, "energy_above_hull_meV_per_atom": 0, "cohesive_energy_eV_per_atom": 3.42, "band_gap_eV": 3.17, "gap_is_direct": true, "least_direct_gap_eV": 3.17, "density_g_per_cm3": 5.92, "volume_Å3_per_atom": 15.2, "magnetic_order": "none", "formation_energy_with_spin_orbit_eV_per_atom": -2.287, "band_gap_with_spin_orbit_eV": 3.02, "least_direct_gap_with_spin_orbit_eV": 3.02, "dimensions_of_bonding": 3, "is_polar": false, "nearest_neighbours_Å": {"Sn–F": 1.98, "Hg–F": 2.3}, "neighbours": {"Hg": "6 F at 2.30 Å [HgF₆ octahedron]", "Sn": "6 F at 1.98 Å [SnF₆ octahedron]", "F": "1 Sn at 1.98 Å and 1 Hg at 2.30 Å (Sn–F–Hg 135°)"}, "shortest_distances_of_other_pairs_Å": {"Hg–Sn": 3.96}, "lowest_mixture_of_other_formulas": [{"formula": "Hg2SnF8", "space_group": "C2/m", "share_of_atoms": 0.688, "formation_energy_eV_per_atom": -2.106, "structure_is_from": "Alexandria"}, {"formula": "SnF4", "space_group": "I4/mmm", "share_of_atoms": 0.312, "formation_energy_eV_per_atom": -2.623, "structure_is_from": "the Materials Project"}], "energy_above_that_mixture_meV_per_atom": -32}, "structure": {"cell": {"a": 5.256, "c": 15.248}, "sites": [["Hg", "3a", 0, 0, 0], ["Sn", "3b", 0, 0, 0.5], ["F", "18f", 0.0013, 0.3058, 0.4243]], "relaxed_in": "r²SCAN", "before_relaxation": {"source": "a calculated one from the Materials Project", "space_group": "R-3", "cell": {"a": 5.23, "c": 15.298}, "sites": [["Hg", "3a", 0, 0, 0], ["Sn", "3b", 0, 0, 0.5], ["F", "18f", 0.0068, 0.3107, 0.4242]]}}, "notes_on_the_results": {"notes": ["Through its 6 F, Hg shares corners with 6 Sn. Through its 6 F, Sn shares corners with 6 Hg.", "The formation energy is relative to solid Hg, grey Sn and F₂ molecules.", "No moments survive from a start with parallel spins.", "The band gap is direct, at Γ."]}, "run_times": {"relaxation_and_ground_state": ["Our DFT code, r²SCAN single point, 3 runs (8 atoms): from 7 s (4×4×4 k-mesh) to 9 s (7×7×7 k-mesh) on 4 vCPUs (AMD EPYC), summing to 24 s.", "Our DFT code, r²SCAN relaxation (8 atoms, 98 k-points, 6 steps): 10 s on 4 vCPUs (AMD EPYC).", "Our DFT code, r²SCAN single point with band energies, 2 runs (8 atoms, 98 k-points): 6 s (bands at 3 k-points) and 10 s (bands at 90 k-points) on 4 vCPUs (AMD EPYC).", "Our DFT code, r²SCAN+SOC single point with band energies (8 atoms, 4×4×4 k-mesh, bands at 8 k-points): 13 s on 4 vCPUs (AMD EPYC).", "Our DFT code, r²SCAN+SOC single point with band energies (8 atoms, 4×4×4 k-mesh, with a search for the band edges over many further k-points): 6 s on 16 vCPUs (AMD EPYC).", "Together these used 5.8 vCPU-minutes."]}}